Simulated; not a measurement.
{"formula": "RhBe", "space_group": "Pm-3m", "property": "surface energy and work function", "of": {"face": "(1 1 0)", "termination": "RhBe, with RhBe at 1.96 Å beneath it as cut"}, "method": {"name": "r²SCAN on a slab", "program": "dft", "known_error": "In our r²SCAN tests, work functions were 0.2 eV too low on average and up to 0.7 (37 faces of 16 crystals), and five elements' mean surface energies within 21% of measurement; compounds' are untested."}, "notes": ["The surface stress is rough: in our test on one face of a metal, it went from 0.8 to 1.9 N/m with the mesh and the thickness.", "The cut breaks 37.0 Rh–Be (2.39 Å), 18.5 Be–Be (2.76 Å) and 18.5 Rh–Rh (2.76 Å) bonds per nm², for the two new faces together.", "The slab is bare and stoichiometric. A learned potential (PET-OMat) chose its cut and starting positions, from which r²SCAN relaxed it. A reconstruction may have been missed, and no other thickness was tried."], "values": {"surface_energy_J_per_m2": 2.43, "work_function_eV": 4.89, "tensile_surface_stress_averaged_over_directions_N_per_m": 2.6, "outer_atoms_move_out_from_slab_middle_A": {"Rh": 0.01, "Be": -0.15}}, "structure": {"cell": {"a": 2.764}, "sites": [["Rh", "1a", 0, 0, 0], ["Be", "1b", 0.5, 0.5, 0.5]], "relaxed_in": "r²SCAN", "starting_structure": "a calculated one from the Materials Project", "slab": {"atoms": 16, "thickness_A": 15.6, "surface_cell": {"a": 2.76, "b": 3.91, "gamma": 90.0}}}, "ground_state": {"method": "r²SCAN", "program": "dft", "energy_above_hull_meV_per_atom": 0, "magnetic_order": "none"}, "run_times": {"this_property": ["The learned potential PET-OMat, first guess at the structure, which DFT may not use (2 atoms): 10 s on 4 vCPUs (AMD EPYC).", "The learned potential PET-OMat, screening and relaxations of candidate slabs, 3 runs (at most 112 atoms): from 22 s (1 face) to 61 s (7 faces) on 16 vCPUs (AMD EPYC), summing to 1.8 min.", "r²SCAN relaxation in a fixed cell (16 atoms, 140 k-points, cell with vacuum, 5 steps): 26 s on 4 vCPUs (AMD EPYC 9R45).", "r²SCAN single point (16 atoms, 280 k-points, cell with vacuum): 50 s on 16 vCPUs (Intel Xeon).", "r²SCAN single point (2 atoms, 9,520 k-points): 15 s on 4 vCPUs (Intel Xeon 6975P-C).", "r²SCAN relaxation in a fixed cell, 3 runs (cell with vacuum, 5 steps): from 11 s (12 atoms, 196 k-points) to 48 s (40 atoms, 60 k-points) on 16 vCPUs (AMD EPYC), summing to 74 s.", "r²SCAN single point, 4 runs: from 10 s (2 atoms, 9,600 k-points) to 39 s (4 atoms, 4,592 k-points) on 4 vCPUs (AMD EPYC), summing to 1.7 min.", "r²SCAN single point, 2 runs (cell with vacuum): 10 s (20 atoms, 196 k-points) and 40 s (40 atoms, 112 k-points) on 16 vCPUs (AMD EPYC).", "Together these used 86 vCPU-minutes.", "These runs were for 4 cuts of its faces together."]}}